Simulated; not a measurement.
{"material": "amorphous SiO₂/largely crystalline HfO₂ with an oxide layer of 50% B and 50% Sc, at 10.9×10¹⁴ cations/cm²", "family": "thinner and thicker dipole layers between amorphous silica and largely crystalline hafnia", "design": {"dopant": "Sc", "codopant": "B", "share": 50, "cations": 12}, "added_cations_1e14_per_cm2": {"B": 5.44, "Sc": 5.44}, "method": "Learned potentials made this structure. NEP89 quenched the two films, and PET-MAD relaxed them, and then, with every mass set to 25 u, melted the middle of the stack at 5000 K, held it at 3200 K for 4.5 ps, cooled it to 1400 K in 9 ps and then to 100 K, and relaxed it. r²SCAN at 500 eV (PAW, Γ point, dipole correction) then relaxed it for up to 12 steps, towards 0.12 eV/Å. Atoms tagged 0 stayed where the potentials put them, and those tagged 2 moved as one body. The undoped stacks' and crystalline oxides' values were calculated beforehand in the DFT code, with the same PAW files. A threshold shift is the vacuum step of a blank, which is the same stack with a layer of HfO₂, less this stack's. The blank's layer has as many cations as this one. What HSE06 adds to the blank is taken from a blank with eight. No cell was tested for whether bonds still join the silica to the hafnia.", "check_against_measurements": "At this dose the method failed its check. With La, Al and Y, mean shifts from the blank were 0.37 V off, where predicting no shift gives 0.29, though the three came out in the measured order. From the stack with no layer, which wasn't the check's zero, they were 0.20 V off. The measured values were interpolated or scaled from other doses, and the other elements and quantities are unchecked at this one. No measured shift was compared for B. Measured with Sc alone, in other stacks: −0.05 V for a whole film of its oxide, with fixed charge taken out (Adachi et al., ECS Transactions 11(4), 157, 2007).", "limits": "There is no silicon channel, gate metal or fixed charge, and the layer was put at the interface by hand. The potentials have no explicit long-range electrostatics. PET-MAD's energies favour large dipoles more than r²SCAN's do, so it probably exaggerates differences between layers. The slab's free faces can set its gap. The melt's height is fixed by an assumed volume for each oxide, which the added thickness mostly repeats.", "note": "This is one small glass. Its step scatters from glass to glass by 0.6 to 1.2 V, depending on the layer, so only the mean of many is a prediction. A state's shares are as the DFT code divides it among the atoms, and another division would give other shares.", "zero_of_the_shifts": "The blank only adds HfO₂ to HfO₂, which should shift nothing, yet its vacuum step lies 0.41 ± 0.05 V from that of the stack with no layer, for an unknown cause. So the zero of these shifts is unsure by about that much, and those from the blank were mostly more negative than the measured ones. This layer's mean shift is negative from the blank and positive from the stack with no layer, so the calculation doesn't show which way it moves a threshold.", "threshold_shift_of_all_cells_V": {"mean": -0.246, "standard_error": 0.081, "cells": 127, "mean_from_the_stack_with_no_layer": 0.161}, "r2SCAN": {"vacuum_step_hafnia_less_silica_eV": -1.367, "slab_gap_eV": 4.368, "highest_filled_state_shares": {"O": 0.93, "Si": 0.0, "Hf": 0.01, "Sc": 0.04, "B": 0.02}, "lowest_empty_state_shares": {"O": 0.39, "Si": 0.0, "Hf": 0.59, "Sc": 0.02, "B": 0.0}, "threshold_shift_V": 0.298, "largest_force_left_eV_per_angstrom": 0.261, "dopants": {"B": {"effective_coordination_number": 2.96, "oxygen_bond_angstrom": 1.371, "share_of_its_oxygens_on_Si": 0.24, "share_of_its_oxygens_on_Hf": 0.53}, "Sc": {"effective_coordination_number": 4.8, "oxygen_bond_angstrom": 2.091, "share_of_its_oxygens_on_Si": 0.21, "share_of_its_oxygens_on_Hf": 0.58}}, "Si_O_Si_bridges": 44, "oxygens_on_one_Si": 8, "O_O_bonds": 0}, "HSE06_on_that_structure": {"vacuum_step_hafnia_less_silica_eV": -1.489, "slab_gap_eV": 5.464}, "structure_from_the_learned_potentials": {"cell_angstrom": [10.5, 10.5, 30.0], "elements": "O O Si O Si O Si O O O O Si O Si O O Si O O O O O O Si O O O O Si O O O Si Si Si O O Si O O Si O Si O O Si Si O O Si O Si Si O Si Si O O O O O O O O O O O Si O O Si Si O O Hf Hf O O O Hf Hf O O O O Hf Hf O Hf O Hf Hf O O O O O O O Hf Hf O O O O O O O O O Hf Hf O O O Hf Hf O O Hf O Hf O O O O Hf O Hf Hf O Hf Hf O O O O O Hf O Hf O O O O O Sc Sc O Sc O Sc O O O Sc O B B O O O O B B Sc O O B O O O O B", "tags": "000011001110110101010000001100001000010110110011101011110100011001001010111221221112122122212111212211112111122112121222212221112221122212121221111111111111111111111111111111", "positions_angstrom": [[2.664, 7.051, 7.663], [5.564, 3.476, 8.134], [6.219, 0.589, 7.164], [2.446, 10.055, 9.074], [5.828, 3.606, 11.293], [6.79, 0.41, 10.914], [6.163, 3.412, 6.634], [1.375, 8.033, 5.63], [8.95, 10.168, 12.237], [6.834, 7.185, 10.345], [9.399, 6.721, 10.09], [8.824, 4.387, 7.452], [5.947, 5.185, 11.379], [5.776, 1.878, 13.812], [7.292, 1.156, 8.276], [10.459, 6.771, 12.591], [5.41, 6.345, 6.14], [4.213, 6.942, 10.069], [6.736, 7.254, 5.831], [0.201, 10.078, 10.298], [0.376, 8.959, 7.881], [8.032, 5.595, 8.132], [9.531, 3.603, 8.692], [0.558, 3.048, 8.714], [3.46, 4.846, 8.712], [6.916, 9.828, 6.43], [5.735, 3.11, 12.8], [6.987, 2.947, 10.383], [0.179, 8.973, 6.283], [4.008, 6.889, 5.446], [3.392, 2.081, 8.734], [5.607, 4.732, 5.816], [10.279, 5.457, 13.609], [7.649, 8.38, 6.622], [3.836, 6.4, 8.59], [9.908, 4.815, 6.311], [5.872, 1.86, 6.167], [9.946, 0.537, 11.302], [5.21, 6.528, 7.739], [1.24, 7.831, 10.221], [0.938, 3.918, 11.533], [7.77, 8.082, 8.232], [5.47, 6.686, 11.091], [1.222, 5.372, 10.858], [9.162, 8.438, 5.984], [3.307, 0.58, 8.112], [8.003, 6.842, 9.242], [0.446, 1.304, 12.283], [10.141, 4.216, 12.513], [0.934, 4.253, 6.206], [3.662, 7.835, 14.451], [4.21, 3.451, 8.998], [7.504, 1.482, 9.893], [6.569, 9.17, 12.936], [1.09, 9.196, 9.324], [7.363, 10.428, 12.395], [0.987, 2.714, 5.584], [4.426, 3.31, 10.579], [1.383, 4.032, 7.735], [1.86, 5.415, 5.572], [4.829, 0.07, 7.86], [0.968, 2.94, 10.241], [9.063, 1.483, 10.325], [2.594, 0.757, 6.657], [7.766, 3.491, 6.652], [5.366, 2.533, 15.259], [0.278, 0.039, 5.776], [2.464, 6.873, 6.043], [4.853, 7.232, 12.524], [0.528, 1.597, 7.966], [0.292, 6.721, 10.959], [1.073, 1.298, 6.436], [7.994, 10.211, 19.669], [1.856, 1.508, 17.029], [9.006, 5.385, 20.319], [2.546, 8.718, 24.133], [1.075, 8.721, 22.74], [2.093, 4.91, 19.143], [9.046, 8.729, 22.532], [2.548, 1.716, 24.133], [9.277, 8.732, 20.339], [7.416, 1.964, 19.665], [4.44, 3.283, 17.68], [1.4, 10.47, 24.554], [2.712, 9.127, 17.884], [2.547, 5.214, 24.131], [10.463, 3.468, 23.018], [2.142, 2.174, 19.565], [7.8, 5.22, 24.117], [3.845, 6.967, 24.503], [5.21, 6.969, 23.027], [3.855, 1.557, 20.447], [3.843, 10.468, 24.508], [7.281, 4.814, 19.45], [0.576, 9.152, 15.569], [6.576, 0.676, 17.915], [9.046, 1.719, 22.535], [5.072, 10.455, 20.95], [1.078, 5.217, 22.734], [5.207, 10.468, 23.03], [3.746, 5.396, 20.331], [8.726, 8.754, 15.693], [0.238, 8.778, 18.924], [5.049, 6.952, 20.929], [3.792, 8.722, 22.547], [10.268, 10.494, 20.962], [2.521, 10.24, 20.483], [4.592, 3.464, 20.763], [3.832, 10.072, 15.822], [6.322, 8.72, 22.734], [5.211, 3.468, 23.027], [2.47, 3.334, 17.891], [9.855, 5.749, 18.496], [6.324, 1.717, 22.741], [9.913, 3.537, 20.782], [10.465, 6.969, 23.016], [3.948, 8.733, 20.419], [9.097, 6.972, 24.485], [6.654, 10.467, 24.552], [7.799, 8.72, 24.119], [9.05, 5.221, 22.532], [6.418, 6.632, 18.725], [1.4, 3.469, 24.554], [9.095, 10.472, 24.496], [3.796, 1.716, 22.547], [2.81, 3.874, 15.744], [1.609, 0.179, 18.755], [1.776, 6.798, 16.943], [7.801, 1.718, 24.123], [10.462, 10.472, 23.02], [3.844, 3.464, 24.503], [4.999, 9.943, 17.506], [9.315, 1.673, 20.366], [6.324, 5.22, 22.733], [6.655, 3.472, 24.548], [1.402, 6.966, 24.548], [7.88, 7.245, 20.077], [9.094, 3.47, 24.488], [1.106, 6.84, 18.797], [3.796, 5.215, 22.547], [2.305, 8.428, 16.009], [1.078, 1.72, 22.738], [6.656, 6.971, 24.547], [5.297, 8.469, 18.795], [4.009, 0.738, 18.587], [1.959, 3.129, 12.535], [6.656, 3.32, 18.14], [5.134, 9.341, 14.211], [6.601, 4.991, 16.916], [3.303, 1.534, 15.339], [6.305, 9.026, 15.969], [8.73, 5.198, 16.67], [8.497, 3.247, 17.206], [4.711, 5.695, 14.41], [1.208, 5.16, 14.432], [4.906, 4.433, 15.893], [0.628, 3.949, 16.49], [7.263, 0.692, 19.073], [9.779, 9.652, 15.7], [7.182, 1.123, 13.538], [7.546, 7.367, 17.168], [4.678, 5.724, 18.652], [1.836, 1.422, 14.165], [4.377, 6.806, 13.773], [1.436, 1.926, 12.992], [10.104, 2.062, 16.788], [4.596, 0.762, 13.692], [10.331, 6.934, 20.852], [7.539, 8.412, 16.267], [2.583, 7.21, 20.176], [10.27, 1.288, 18.645], [9.152, 5.492, 14.753], [9.573, 0.465, 15.884], [1.513, 4.367, 15.497]]}, "structure_after_r2SCAN": {"cell_angstrom": [10.5, 10.5, 30.0], "elements": "O O Si O Si O Si O O O O Si O Si O O Si O O O O O O Si O O O O Si O O O Si Si Si O O Si O O Si O Si O O Si Si O O Si O Si Si O Si Si O O O O O O O O O O O Si O O Si Si O O Hf Hf O O O Hf Hf O O O O Hf Hf O Hf O Hf Hf O O O O O O O Hf Hf O O O O O O O O O Hf Hf O O O Hf Hf O O Hf O Hf O O O O Hf O Hf Hf O Hf Hf O O O O O Hf O Hf O O O O O Sc Sc O Sc O Sc O O O Sc O B B O O O O B B Sc O O B O O O O B", "tags": "000011001110110101010000001100001000010110110011101011110100011001001010111221221112122122212111212211112111122112121222212221112221122212121221111111111111111111111111111111", "positions_angstrom": [[2.664, 7.051, 7.663], [5.564, 3.476, 8.134], [6.219, 0.589, 7.164], [2.446, 10.055, 9.074], [5.871, 3.599, 11.298], [6.787, 0.557, 10.877], [6.163, 3.412, 6.634], [1.375, 8.033, 5.63], [8.92, 10.233, 12.217], [6.937, 7.128, 10.349], [9.524, 6.724, 9.947], [8.824, 4.387, 7.452], [5.944, 5.176, 11.401], [5.704, 1.828, 13.794], [7.292, 1.156, 8.276], [10.53, 6.805, 12.42], [5.41, 6.345, 6.14], [4.273, 6.95, 10.052], [6.736, 7.254, 5.831], [0.139, 9.948, 10.297], [0.376, 8.959, 7.881], [8.032, 5.595, 8.132], [9.531, 3.603, 8.692], [0.558, 3.048, 8.714], [3.46, 4.846, 8.712], [6.916, 9.828, 6.43], [5.822, 3.078, 12.806], [7.068, 3.039, 10.354], [0.179, 8.973, 6.283], [4.008, 6.889, 5.446], [3.392, 2.081, 8.734], [5.607, 4.732, 5.816], [10.319, 5.478, 13.38], [7.649, 8.38, 6.622], [3.836, 6.4, 8.59], [9.908, 4.815, 6.311], [5.872, 1.86, 6.167], [9.943, 0.506, 11.239], [5.21, 6.528, 7.739], [1.38, 7.811, 10.134], [1.043, 3.923, 11.448], [7.77, 8.082, 8.232], [5.546, 6.673, 11.048], [1.36, 5.37, 10.773], [9.162, 8.438, 5.984], [3.307, 0.58, 8.112], [8.07, 6.839, 9.212], [0.516, 1.257, 12.143], [10.178, 4.217, 12.307], [0.934, 4.253, 6.206], [3.509, 7.706, 14.171], [4.21, 3.451, 8.998], [7.549, 1.566, 9.852], [6.483, 9.147, 12.549], [1.108, 9.184, 9.3], [7.328, 10.455, 12.306], [0.987, 2.714, 5.584], [4.477, 3.278, 10.573], [1.383, 4.032, 7.735], [1.86, 5.415, 5.572], [4.829, 0.07, 7.86], [1.064, 2.92, 10.194], [9.117, 1.481, 10.249], [2.594, 0.757, 6.657], [7.766, 3.491, 6.652], [5.324, 2.346, 15.317], [0.278, 0.039, 5.776], [2.464, 6.873, 6.043], [4.922, 7.224, 12.482], [0.528, 1.597, 7.966], [0.405, 6.711, 10.824], [1.073, 1.298, 6.436], [8.025, 10.098, 19.111], [1.829, 1.23, 16.72], [9.11, 5.277, 19.653], [2.729, 8.631, 23.435], [1.258, 8.634, 22.041], [2.043, 4.836, 18.827], [9.229, 8.642, 21.834], [2.731, 1.629, 23.434], [9.273, 8.621, 19.73], [7.474, 1.867, 19.017], [4.043, 3.176, 17.647], [1.583, 10.382, 23.855], [2.593, 8.892, 17.685], [2.73, 5.127, 23.432], [10.647, 3.38, 22.319], [2.087, 1.968, 19.205], [7.984, 5.132, 23.419], [4.028, 6.88, 23.804], [5.393, 6.881, 22.329], [4.019, 1.52, 19.703], [4.027, 10.38, 23.81], [7.484, 4.685, 18.661], [0.562, 8.845, 15.1], [6.902, 0.583, 17.178], [9.23, 1.631, 21.837], [5.218, 10.376, 20.268], [1.262, 5.13, 22.036], [5.391, 10.381, 22.331], [3.893, 5.211, 19.648], [8.714, 8.395, 15.032], [0.149, 8.668, 18.287], [5.273, 6.75, 20.136], [3.975, 8.635, 21.849], [10.461, 10.431, 20.199], [2.675, 10.187, 19.977], [4.826, 3.395, 20.196], [3.811, 9.885, 15.481], [6.505, 8.632, 22.035], [5.394, 3.38, 22.328], [2.112, 3.211, 17.619], [10.008, 5.662, 17.91], [6.507, 1.629, 22.042], [10.045, 3.451, 20.088], [10.648, 6.881, 22.317], [4.009, 8.71, 19.674], [9.28, 6.884, 23.787], [6.837, 10.379, 23.853], [7.982, 8.632, 23.42], [9.233, 5.133, 21.834], [6.457, 6.498, 18.235], [1.583, 3.381, 23.855], [9.278, 10.384, 23.797], [3.979, 1.628, 21.848], [2.757, 3.713, 15.477], [1.416, -0.016, 18.451], [1.956, 6.574, 16.53], [7.985, 1.63, 23.425], [10.645, 10.384, 22.322], [4.027, 3.377, 23.804], [5.313, 9.865, 16.863], [9.372, 1.634, 19.72], [6.507, 5.132, 22.034], [6.838, 3.385, 23.85], [1.586, 6.878, 23.85], [7.968, 7.111, 19.521], [9.278, 3.383, 23.79], [1.25, 6.814, 18.368], [3.979, 5.127, 21.848], [2.3, 8.306, 15.721], [1.261, 1.632, 22.04], [6.839, 6.883, 23.848], [5.421, 8.396, 18.127], [4.269, 0.569, 17.952], [1.992, 3.1, 12.492], [6.883, 2.89, 17.197], [4.961, 9.212, 13.699], [6.635, 4.651, 16.295], [3.227, 1.441, 15.214], [6.312, 8.755, 15.326], [8.764, 5.02, 16.262], [8.624, 2.964, 16.417], [4.576, 5.568, 14.269], [1.244, 5.152, 14.171], [4.681, 4.552, 15.967], [0.566, 3.815, 16.088], [7.406, 0.592, 18.444], [9.75, 9.304, 15.145], [7.068, 0.977, 13.583], [7.514, 7.141, 16.609], [4.672, 5.683, 17.81], [1.502, 1.579, 14.233], [4.304, 6.683, 13.642], [1.347, 1.96, 12.95], [10.257, 1.742, 15.977], [4.46, 0.805, 13.495], [10.454, 6.867, 20.203], [7.527, 8.111, 15.624], [2.765, 7.067, 19.707], [10.215, 1.269, 17.988], [9.132, 5.512, 14.424], [9.508, 0.101, 15.356], [1.511, 4.277, 15.182]]}, "run_times": ["melt and quench of 2 cells with the learned potential PET-MAD, 64 runs (174 atoms): 3,039 to 5,379 s each on 4 vCPUs (AMD EPYC).", "r²SCAN relaxation, 127 runs (174 atoms): 98 to 826 s each on 16 vCPUs (AMD EPYC, Intel Xeon).", "HSE06 single point, 4 runs (174 atoms): 584 to 919 s each on 16 vCPUs (AMD EPYC, Intel Xeon)."]}